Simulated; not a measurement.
{"formula": "KReO4", "space_group": "I4_1/a", "property": "dielectric response", "method": {"name": "r²SCAN perturbation theory, at 0 K", "program": "dft", "known_error": "In our tests against measurements, in r²SCAN, electronic permittivities under 5, in transition metals' compounds, were typically 10% off (4 crystals), and static ones under 20 were 4% off (85, mostly measured at room temperature)."}, "notes": ["The indices and the reflectance, at normal incidence, hold well below the gap and above the vibrations, and the polarisability is by Clausius and Mossotti's relation. A single permittivity is a mean over directions, and the single index and the reflectance follow from the mean electronic permittivity. The principal indices are listed lowest first, and the birefringence is their spread.", "Tensors have x along a and y in the plane of a and b, and a Born tensor is that of the atom at its site's listed position, with a row for each direction of the field.", "The listed frequencies are harmonic, at Γ and transverse, with each degenerate set given once. Stability away from Γ wasn't calculated.", "The values leave out spin–orbit coupling.", "The remaining notes are on the crystal's structure and ground state.", "The gap in r²SCAN is typically 20 to 30% too narrow, by our tests."], "values": {"static_permittivity": 5.1, "electronic_permittivity": 2.64, "ionic_permittivity": 2.45, "refractive_index": 1.63, "principal_refractive_indices": [1.613, 1.613, 1.653], "birefringence": 0.04, "reflectance_below_the_gap": 0.057, "electronic_polarisability_Å3_per_formula_unit": 8.58, "static_permittivity_tensor": [[5.32, 0, 0], [0, 5.32, 0], [0, 0, 4.66]], "electronic_permittivity_tensor": [[2.6, 0, 0], [0, 2.6, 0], [0, 0, 2.73]], "born_charges_e": [{"site": "K", "mean": 1.35, "tensor": [[1.38, -0.06, 0], [0.06, 1.38, 0], [0, 0, 1.29]]}, {"site": "Re", "mean": 3.43, "tensor": [[3.24, 0.15, 0], [-0.15, 3.24, 0], [0, 0, 3.82]]}, {"site": "O", "mean": -1.2, "tensor": [[-0.93, 0.48, -0.5], [0.52, -1.38, 0.61], [-0.45, 0.7, -1.28]]}], "infrared_active_frequencies_cm-1": [92, 125, 130, 300, 316, 371, 911, 923], "permittivity_that_each_adds": [0.47, 1.02, 0.4, 0.12, 0.14, 0.01, 0.11, 0.18], "other_optical_frequencies_cm-1": [57, 73, 113, 135, 145, 160, 162, 332, 343, 358, 361, 364, 912, 939, 996, 998], "highest_polar_longitudinal_frequency_cm-1": 972}, "measured": ["Measured: refractive index 1.643 (tetragonal, at 589 nm)."], "structure": {"origin_choice": 2, "cell": {"a": 5.699, "c": 12.495}, "sites": [["K", "4a", 0, 0.25, 0.125], ["Re", "4b", 0, 0.25, 0.625], ["O", "16f", 0.1244, 0.0336, 0.7039]], "relaxed_in": "r²SCAN", "starting_structure": "a measured one from the Crystallography Open Database"}, "ground_state": {"method": "r²SCAN", "program": "dft", "energy_above_hull_meV_per_atom": 0, "magnetic_order": "none"}, "notes_on_the_results": {"notes": ["Of the 2.45 that the ions add to the mean permittivity, 1.02 comes from the vibration at 125 cm⁻¹ (kinetic energy 78% K, 12% O and 10% Re), 0.47 from that at 92 cm⁻¹ (91% O) and 0.40 from that at 130 cm⁻¹ (86% K and 12% Re). The polar vibrations' mean frequency, weighted by what each adds and taken over inverse squares, is 129 cm⁻¹.", "The lowest optical vibration's kinetic energy is 75% Re and 19% O, and the highest one's 100% O.", "The structure's symmetry forbids piezoelectricity.", "The remaining notes are on the crystal's structure and ground state.", "An estimate puts this formula's other structure higher. It rests on a stored DFT result in the DFT code's r²SCAN+rVV10, shifted by a fit to the scale of the DFT code's r²SCAN. Only the shift depends on a structure that a learned potential relaxed."]}, "run_times": {"this_property": ["r²SCAN DFPT Γ-point phonons, permittivity and Born charges with their ground state (12 atoms, 4×4×4 k-mesh, further k-points of its own for the field's response): 17 s on 16 vCPUs (AMD EPYC)."]}}